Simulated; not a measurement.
{"fragment": "SiH3N(CH3)2", "formula": "SiC2H9N", "covered_by": "CH2CHCH2*, 4 in the cell, or 2.5 a nm²", "face": "IrSi(011)", "about": "Part of a network of reactions for the thermal atomic layer deposition of IrSi on itself. The slab was cut from the crystal at rev-vdW-DF2's lattice (a = 5.556, b = 3.295, c = 6.265 Å), and is 7.4 Å thick, with its lowest 50% of atoms held and Si outermost. In rev-vdW-DF2 it had the lowest surface energy, by only 1 to 3%, of 38 endings of 9 low-index faces that aren't polar, each in its smallest cell, at chemical potentials midway between those of the film's equilibria with its two neighbouring solids. In rev-vdW-DF2's tests of this slab with Cl, CO and an adatom, a finer k-mesh than the energies' moved an energy of adsorption by up to 0.03 eV (1.6%), and more held layers by 0.07 eV (4.1%), where the percentages are of those energies' mean size.", "method": "Plane-wave PAW DFT in our DFT code. rev-vdW-DF2 made the structures and vibrations, from starts that learned potentials proposed, and r²SCAN+rVV10, optB88-vdW and RPBE are single points on those structures. optB88-vdW is close kin to rev-vdW-DF2, so their agreement shows little. RPBE has no dispersion, so it binds large fragments too weakly, to the slab and to each other. A star marks what is adsorbed. Energies are electronic, with no zero-point energy unless they say so. PET-MAD ran with D3 dispersion. The slab is Ir48Si48, with its lowest 48 atoms held, in a cell of 1.57 nm² by 27.5 Å, with a dipole correction. Its k-mesh is 2×2 shifted for structures and 2×2 shifted for energies, which are extrapolated from a Gaussian smearing of 0.2 eV. Each energy had a search for lower electronic states. rev-vdW-DF2's also tested for a magnet, and the other methods have spin only where it found one. In a bond or a structure the slab's atoms are marked (s) and the layer's (l), and z is from the slab's highest atom under the layer alone. Atoms count as bonded within 1.22 times the sum of their covalent radii plus 0.1 Å, and hollows of different stacking aren't told apart. Wavenumbers are with the slab held still, so by the reduced mass the stretch of a bond to one of its atoms is too low, by up to about half where that atom is much the lighter. The layer is held still too, so the stretch of a heavy atom's bond to one of its light atoms can be several times too low. The layer's copies are spectators, and whatever the equation names is added to them. Every structure has that same count, which stay whole on the slab but are arranged anew, and its energy is taken against the layer alone, as its own search arranged it, which needn't be the lowest way. What is added can squeeze the spectators into the rest of a small cell, which can cost more than on a wide face at this coverage. Only a metal atom that is added, bare or in a complex, may bond to spectators, and not if one of its ligands is their like. Any other bond to one counts as another species, and so as another step. Whether such a layer would form, or last at a process's temperature, isn't tested here.", "the_layer_alone_in_rev-vdW-DF2": {"copies_by_their_bonds": {"C to 1 Ir; C to 1 Si (×2)": 4}}, "known_errors": ["Against 9 binding energies of H, O and small molecules on Ru, Rh and Ir, derived from measurements, the mean absolute error was 0.33 eV (29% of the mean size) in rev-vdW-DF2, 0.49 (43%) in r²SCAN+rVV10, 0.33 (29%) in optB88-vdW and 0.29 (25%) in RPBE. In rev-vdW-DF2, all of them were too strong. RPBE's error is mostly that of NH₃ and two alkanes, which it binds too weakly or not at all. In rev-vdW-DF2, 7 differences between them of over 0.2 eV (0.61 on average) were 25% off, and 100% had the right sign. So rev-vdW-DF2 missed our pass mark (0.2 eV and 25%, with differences under 50% off and 85% right in sign). Trends between faces are barely tested. No measured case had a halogen, a precursor or a large ligand, or was on Mo or a compound.", "That check is of clean faces. Among spectators only two values were checked, water's binding among O on Ru and CO's barrier to burning among O on Rh (with 0.44 of a layer, against the measured 0.5), and the mean absolute error was 0.18 eV (20% of the mean size) in rev-vdW-DF2, 0.33 (37%) in r²SCAN+rVV10, 0.18 (21%) in optB88-vdW and 0.27 (30%) in RPBE. These are too few for a pass.", "A lower arrangement may exist. A fragment that is no step's reactant has seldom had such a start.", "Of 161 random states and tops on covered faces, a search twice as long from another seed found one lower by over 0.1 eV for 29 (18%), by 1.12 eV at most, and only a higher one for 25. It found one for 1 of the 2 that had none.", "In 14 random cases with no spin in the narrower cells, VASP's r²SCAN+rVV10 gave the saddles' heights over their two ends within 0.008 eV of this program's on average (1.0% of their mean size), and 0.04 eV at worst."], "search": "The learned potential PET-MAD relaxed 56 starts, and then 32 changes to the lowest. The starts brought the free molecule down onto the layer or into a hole in it, or took its poses from the clean face, so a lower form may lie behind a barrier. Some were set aside, as it broke up (9 starts). Another learned potential relaxed the lowest again. DFT relaxed 5 of the proposed structures.", "reaction": "SiH3N(CH3)2(g) → SiH3N(CH3)2*", "its_energy_eV": {"covered": {"rev-vdW-DF2": -0.41, "r²SCAN+rVV10": -0.53, "optB88-vdW": -0.48, "RPBE": 1.34, "range": "1.87 eV, 271% of their mean size (0.12 eV without RPBE)", "signs": "differ, but only by RPBE's"}, "clean": {"rev-vdW-DF2": -1.49, "r²SCAN+rVV10": -1.75, "optB88-vdW": -1.49, "RPBE": -0.35}}, "rise_from_the_clean_face_eV": {"rev-vdW-DF2": 1.08, "r²SCAN+rVV10": 1.22, "optB88-vdW": 1.01, "RPBE": 1.69, "range": "0.68 eV, 54% of their mean size (0.21 eV without RPBE)", "signs": "agree"}, "in_rev-vdW-DF2": {"bonded": "N to 1 Si", "bonded_on_the_clean_face": "N to 1 Si", "bonds_to_the_slab_Å": {"N5–Si(s)": [2.03]}, "own_bonds_Å": {"C1–N5": 1.5, "N5–C6": 1.49, "N5–Si10": 1.83, "Si10–H11": 1.48, "Si10–H12": 1.47, "Si10–H13": 1.5}, "bader_charge_e": -0.03, "bader_charges_e": {"C1": 0.26, "N5": -1.51, "C6": 0.25, "Si10": 2.7}, "work_function_eV": {"the_layer_alone": 4.29, "with_it": 3.69}, "wavenumbers_cm-1": "69 90 122 145 188 201 231 244 276 299 374 445 602 629 680 849 868 891 929 1002 1077 1102 1153 1206 1379 1406 1416 1431 1440 1452 2128 2197 2294 2930 2932 3003 3005 3068 3074", "to_the_nearest_spectators_Å": ["H12–H(l) 1.80", "H9–C(l) 2.32", "H3–H(l) 2.38"], "structure_Å": "C1 0.00 0.00 2.62; H2 -0.23 -0.03 3.70; H3 1.09 0.07 2.48; H4 -0.34 -0.91 2.11; N5 -0.62 1.20 1.98; C6 0.14 2.40 2.45; H7 -0.24 3.30 1.94; H8 0.04 2.49 3.55; H9 1.19 2.25 2.19; Si10 -2.35 1.54 2.50; H11 -2.78 2.73 1.75; H12 -3.21 0.35 2.36; H13 -2.20 1.83 3.96; Si(s) -0.53 0.98 -0.03; H(l) -3.96 -0.93 1.34; C(l) 2.87 3.74 1.63; H(l) 2.98 -1.30 2.01"}, "doubts": ["Some of these results are doubtful; see the notes after them."], "notes_on_the_results": {"doubts": ["On PET-MAD 9 of 56 starts of SiH3N(CH3)2* broke up, so it may split where it reaches the slab, as most of those starts put it in a ready hole in the layer. Its state is only the lowest that stayed whole.", "SiH3N(CH3)2* on the clean face has a pose 0.61 eV lower in rev-vdW-DF2 that counts as broken, though its Si–H distance is only 2.02 Å, so its energy depends on where a bond is taken to end.", "In rev-vdW-DF2 1 of 5 starts of SiH3N(CH3)2* on the clean face didn't stay as they were. The lowest of those became SiH2N(CH3)2* + H*, 0.61 eV below the given state, which may be short-lived.", "On PET-MAD 19 of 112 starts of SiH3N(CH3)2* on the clean face broke up, so it may split as it lands. Its state is only the lowest that stayed whole."]}, "run_times": ["a search for a fragment's layers with the learned potential PET-MAD (208 atoms): 10,047 s on 16 vCPUs (AMD EPYC).", "anneals by molecular dynamics, and relaxations with a learned potential, and not DFT (128 atoms): 137 s on one shared H100.", "relaxations with a learned potential, and not DFT, 2 runs (128 to 141 atoms): 1 to 2 s each on one shared H100.", "rev-vdW-DF2 relaxation of a slab in our DFT code, 10 runs (128 to 141 atoms): 119 to 863 s each on 16 vCPUs (AMD EPYC, Intel Xeon).", "rev-vdW-DF2 single point on a slab in our DFT code, with a search for lower electronic states, 5 runs (128 to 141 atoms): 56 to 772 s each on 16 vCPUs (AMD EPYC, Intel Xeon).", "a search for a fragment's poses with the learned potential PET-MAD (109 atoms): 1,099 s on 16 vCPUs (AMD EPYC).", "a search for a fragment's poses among spectators with the learned potential PET-MAD (141 atoms): 482 s on 16 vCPUs (AMD EPYC).", "r²SCAN+rVV10 single point on a slab in our DFT code, with a search for lower electronic states, 2 runs (128 to 141 atoms): 270 to 271 s each on 16 vCPUs (Intel Xeon).", "optB88-vdW single point on a slab in our DFT code, with a search for lower electronic states, 2 runs (128 to 141 atoms): 45 to 106 s each on 16 vCPUs (AMD EPYC, Intel Xeon).", "RPBE single point on a slab in our DFT code, with a search for lower electronic states, 2 runs (128 to 141 atoms): 44 to 52 s each on 16 vCPUs (Intel Xeon).", "rev-vdW-DF2 force constants of an adsorbate by finite differences in our DFT code, 3 runs (141 atoms): 725 to 762 s each on 16 vCPUs (AMD EPYC, Intel Xeon)."]}